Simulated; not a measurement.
{"formula": "Ba4RhSbO8", "space_group": "Cmmm", "property": "point defect", "of": {"defect": "Sb vacancy"}, "method": {"name": "r²SCAN supercell at one k-point, searched from several starting structures in PBEsol, corrected for its size, and set against HSE06's band edges", "program": "VASP 6.6.1, with our DFT code for the band edges and the permittivity, and pydefect 0.10.1 for the correction"}, "notes": ["Charges from +1 to −5 were calculated, in a supercell of 84 atoms whose images lie 11.5 Å apart. There, at one mean-value k-point, away from Γ, VASP relaxed 45 defect structures with PBEsol, and then, with r²SCAN, the best at each charge that the defect held. A relaxation stops, often at its first step in the second functional, once it is predicted to gain under 4 meV more in the first or 8 meV in the second, and that gain is counted. One that runs out of steps may have up to 50 meV left. The size correction (after Kumagai and Oba) uses a static permittivity of 12.8 to 15.8 by axis.", "At a charge of −3 or above, the vacancy's holes can bond the anions around it in many ways. So further starting structures brought those anions together, or moved one towards the empty site. The most promising new structures, if any, were also relaxed in r²SCAN, and count where it finds them clearly lower. A still lower one isn't ruled out. This method has missed carriers that trap themselves on low-spin Co in its oxides, so it may miss one on Rh here, and a level near a band edge may in truth be deeper."], "caution": "Some of these results are doubtful; see the notes after them.", "values": {"host_band_gap_eV": 1.84, "stable_charges": [0, -1, -2, -3], "further_charges_may_be_stable": true, "transition_levels": [{"charges": "0/-1", "above_valence_band_eV": null, "below_conduction_band_eV": null}, {"charges": "-1/-2", "above_valence_band_eV": null, "below_conduction_band_eV": null}, {"charges": "-2/-3", "above_valence_band_eV": null, "below_conduction_band_eV": null}], "formation_energy_with_fermi_level_at_valence_band_top_eV": {"0": null, "-1": null, "-2": null, "-3": 5.51, "-4": 7.5, "-5": 9.74}, "formation_energy_with_fermi_level_in_mid_gap_eV": null, "growth_for_these_energies": {"favours_the_defect": "most", "chemical_potentials_from_elements_at_0_K_eV": {"Sb": -3.74}, "in_equilibrium_with": ["solid Ba₅Sb₂O₁₀ (structure by analogy)", "solid Ba₅Rh₂O₉ (structure by analogy)", "solid Ba₉Rh₈O₂₄ from the Materials Project"]}, "opposite_growth": {"chemical_potentials_from_elements_at_0_K_eV": {"Sb": -2.23}, "in_equilibrium_with": ["elemental Rh", "solid Ba₅Sb₂O₁₀ (structure by analogy)"], "adds_to_formation_energy_eV": 1.52}, "unpaired_electrons": {"-1": 4, "-2": 3, "-3": 2}}, "structure": {"cell": {"a": 5.76, "b": 13.321, "c": 5.76}, "sites": [["Ba", "4i", 0, 0.3535, 0], ["Ba", "4j", 0, 0.144, 0.5], ["Rh", "2a", 0, 0, 0], ["Sb", "2c", 0.5, 0, 0.5], ["O", "4i", 0, 0.158, 0], ["O", "4j", 0, 0.3509, 0.5], ["O", "8o", 0.2535, 0, 0.2576]], "relaxed_in": "r²SCAN", "starting_structure": "a guess, made by putting other elements into another crystal's structure, and relaxing or resizing it with learned potentials"}, "ground_state": {"method": "r²SCAN", "program": "our DFT code", "energy_above_hull_meV_per_atom": 0, "magnetic_order": "none"}, "notes_on_the_results": {"notes": ["Aligned by the mean electrostatic potential, HSE06's valence-band top lies 0.99 eV below r²SCAN's, and its conduction-band bottom 0.44 eV above r²SCAN's, whose gap is 0.42 eV with the supercell's settings. These values leave out spin–orbit coupling, which narrows the ground state's gap by 0.02 eV. Unless it is said below, a deep level stays put while those edges move, so its depth changes by that edge's shift.", "The level (0/−1) isn't given: a further hole may well be held like the one before it, but this method can't show how deeply. It isn't known whether the defect can turn positive. It isn't clear whether one of its orbitals shifts with a band edge from r²SCAN to HSE06, which leaves its formation energy, its level (−1/−2) and its level (−2/−3) unsettled.", "At a charge of −3, with two unpaired electrons and 61% of the atoms' spin on four Rh, its 6 nearest O (at first 1.99 Å away) move by 0.2 to 0.4 Å outwards. At a charge of −2, with three unpaired electrons and 61% of the atoms' spin on four Rh, its 6 nearest O (at first 1.99 Å away) move by 0.2 to 0.4 Å outwards. At a charge of −1, with four unpaired electrons and 61% of the atoms' spin on four Rh, its 6 nearest O (at first 1.99 Å away) move about 0.3 Å outwards.", "At a charge of −2 the defect can capture a hole from the valence-band top, which frees 1.48 eV. Its luminescence isn't settled, since its level (−1/−2) turns on whether one of its orbitals moves with a band edge, which is in doubt, so these numbers are only for information. The atoms then move, by 0.8 amu^½ Å in mass-weighted distance, and give 0.29 eV to phonons, so the emission peaks at 1.19 eV. Of that relaxation, 0.22 eV is the correction for the cell's size, mostly for the ions' polarisation beyond it. The motion and its forces are only those within the cell. They relax too little within the cell for the phonons' energy to be told from noise, but by a classical estimate the band is 0.29 eV wide at half its height at 300 K. As it came, that energy is 57 meV, for a Huang–Rhys factor of 5.1, which is only for information. The two states' parabolas cross 1.2 eV up, which is the classical barrier to capture without light. Any error in HSE06's gap passes into these energies.", "These further numbers aren't settled. By r²SCAN's own states, at 0, −1, −2, −3, −4 and −5, (0/−1) lies 1.27 eV inside the valence band.", "With the Fermi level at the conduction-band bottom, Rh on Sb's site and a distant vacancy of Rh together cost 0.9 eV less, so there this vacancy may turn into such a pair.", "These numbers aren't settled, and are only for information. With the Fermi level at the valence-band top, the formation energy came out at 2.11 eV or less at a charge of 0, 2.25 eV at −1 and 3.73 eV at −2. A bound isn't a run's energy, but that of the next charge with a weakly bound carrier added. Counted from the valence-band top, the runs put the level (−1/−2) at 1.48 eV and the level (−2/−3) at 1.79 eV. In mid-gap the formation energy came out at 1.32 eV.", "O₂ is taken as no richer than at 1000 K and 1 bar, and all else is at 0 K. With the Fermi level less than 0.01 eV below the conduction-band bottom its energy is below zero, so it would form until it had pushed the Fermi level back.", "At a charge of −4 and −5, where it isn't stable, the last carriers may be the band's own, which only so small a cell holds near the defect. The size correction reaches 4.2 eV, so the energy at a charge of −3, −4 and −5 is less sure. Each charge's spin was chosen at a k-point that splits degenerate levels, and in PBEsol unless another came close there, so a higher one may be the true one.", "The remaining notes are on the crystal's structure and ground state.", "In our tests on compounds of Rh, Ir, Pd, Pt or Au with oxygen or a halogen, so narrow a gap in r²SCAN was typically 45 to 65% narrower than HSE06's, which may itself be too wide."], "on_the_method": {"known_error": "This sort of defect wasn't checked systematically, but donors' levels deeper than 0.1 eV were 0.4 eV from measured ones on average, and anion vacancies' 0.6 eV; formation energies were 0.5 eV off for Schottky and Frenkel pairs, nearly all in halides, and a like calculation of neutral oxygen vacancies was 0.8 eV off."}}, "run_times": {"this_property": ["Our DFT code, r²SCAN single point (14 atoms, 48 k-points): 5 s on 4 vCPUs (AMD EPYC).", "Our DFT code, HSE06 single point with band energies (14 atoms, 90 k-points, bands at 4 k-points): 2.3 min on 16 vCPUs (Intel Xeon).", "Our DFT code, r²SCAN single point with band energies (14 atoms, 90 k-points, bands at 4 k-points): 10 s on 4 vCPUs (AMD EPYC).", "Our DFT code, r²SCAN DFPT Γ-point phonons, permittivity and Born charges with their ground state (14 atoms, 200 k-points, further k-points of its own for the field's response): 98 s on 16 vCPUs (AMD EPYC).", "pydefect, finite-size charge corrections, 52 runs: 1 to 4 s each on 4 vCPUs, summing to 1.9 min.", "Its runs, timed or not, include those on the perfect crystal, and any on an element, but not those behind its hull of competing phases."]}}